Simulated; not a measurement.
{"formula": "CaLaSe2", "space_group": "I4_1/amd", "property": "orbital make-up of the electronic states", "method": {"name": "r²SCAN+rVV10, with Löwdin's projections of the states", "program": "our DFT code", "known_error": "In our tests on 61 crystals, our DFT code and VASP agreed within 0.05 eV on a centre and 1 point on a share nine times in ten, but another choice of orbitals often changes a share by 10 to 60% of itself, and typically moves a centre by 0.1 eV, or by 0.3 for an early metal's d and 0.7 for a metal's p."}, "notes": ["Our DFT code projects the states on free atoms' orbitals, made orthogonal by Löwdin's method, and our own script averages over energy, so counts and shares are approximate.", "A shell's centre is the mean energy of the middle 80% of its filled states, over all its element's atoms, and its marks are the means around their 10% and 90% points. Its count includes its share of the bonds, so a formally empty shell has one too.", "Energies are from the Fermi level, and states are counted down to −12 eV, or −17 for La 5d and Se 4p. A shell may have gaps between its marks, so its centre is a mean and needn't be a level. Weight in a distant band can pull a mark far out, and the centre too.", "Densities of states are of both spins, and are converged to about 5%, except beside narrow peaks and in dips. Those at the Fermi level are averaged over about 0.1 eV, so beside a steep edge they take in its tail.", "The rest of the states lies in shells that aren't named, such as most elements' outer s, or in no orbital, as between the atoms. Most metals' empty p shells aren't projected on, so their neighbours' counts and shares take in part of that weight.", "The empty d shell of Ca is projected on for the shares, and not for the counts.", "The d shells of Ca and La are wide enough to take in part of the neighbours' states, so their weight in the filled states and at the Fermi level can be too high.", "The f shell of La is empty in the free atom, so its count is mixed in from other states, and its weight in the filled states and at the Fermi level depends much on the projection.", "These states are calculated without spin–orbit coupling, which would split Se 4p."], "values": {"filled_shells": {"La 5d": {"electrons_per_atom": 2.2, "centre_eV": null, "lower_mark_eV": null, "upper_mark_eV": -0.2}, "La 4f": {"electrons_per_atom": 0.2, "centre_eV": -2.99, "lower_mark_eV": -4.7, "upper_mark_eV": -0.1}, "Se 4p": {"electrons_per_atom": 4.9, "centre_eV": -4.36, "lower_mark_eV": -5.3, "upper_mark_eV": -3.6}}, "states_at_the_fermi_level_per_eV_per_atom": 0.39, "mean_states_per_eV_per_atom_in_ranges_from_the_fermi_level": {"−1.5 to 0 eV": 0.17, "−0.3 to 0 eV": 0.38, "0 to 0.3 eV": 0.44, "0 to 1.5 eV": 1.1}, "shares_at_the_fermi_level_percent": {"La 5d": 63, "Ca 3d": 16, "La 4f": 9, "Se 4p": 6, "the rest": 5}, "states_at_the_fermi_level_per_eV_per_atom_of_its_element": {"Ca 3d": 0.25, "La 5d": 1.0, "La 4f": 0.15, "Se 4p": 0.048}}, "structure": {"origin_choice": 2, "cell": {"a": 6.007, "c": 11.979}, "sites": [["Ca", "4a", 0, 0.75, 0.125], ["La", "4b", 0, 0.25, 0.375], ["Se", "8e", 0, 0.25, 0.1191]], "relaxed_in": "r²SCAN+rVV10", "starting_structure": "a calculated one from the Alexandria database"}, "ground_state": {"method": "r²SCAN+rVV10", "program": "our DFT code", "energy_above_hull_meV_per_atom": 53, "magnetic_order": "none"}, "notes_on_the_results": {"notes": ["Part of La 5d lies far down, among the s bands, which pull its lower mark down to −10.3 eV, and can pull its centre too, which comes out at −3.55 eV, so neither is given as a value.", "Within 1.5 eV of the Fermi level the density of states, per eV and atom and averaged over about 0.1 eV, is highest (5.73) at the upper end of that range. Unaveraged, it is under 0.002, as in a gap or a very light band, from about −3.08 to −1.18 eV."]}, "run_times": {"this_property": ["Our DFT code, r²SCAN+rVV10 single point with density of states, 2 runs (8 atoms, 7×7×7 k-mesh, 12×12×12 k-mesh for the density of states): 15 to 19 s each on 16 vCPUs (AMD EPYC).", "Of these, the runs added for the analysis of the shells (methods run: r²SCAN+rVV10) used 5.1 vCPU-minutes.", "Of these, the runs added for the analysis of the Fermi level (methods run: r²SCAN+rVV10) used 4.0 vCPU-minutes.", "A calculation may also rest on runs that weren't added for it."]}}